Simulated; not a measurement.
{"formula": "GaTaO4", "space_group": "I4_1md", "property": "Seebeck coefficient against doping and temperature", "of": {"carriers": "holes"}, "method": {"name": "Boltzmann equation at a constant relaxation time, on r²SCAN's bands with spin–orbit coupling", "program": "The DFT code and BoltzTraP2 26.3.1", "known_error": "In our only tests with gaps over 1 eV in r²SCAN, on three oxides and TiCoSb, whose gaps reach 2.2 eV, it fell short of all 14 measured coefficients, typically by a third."}, "notes": ["BoltzTraP2 interpolated the bands from 69 k-points that symmetry leaves distinct, and misses further points near the edges by about 1 meV.", "Each mass is that of one parabolic band with as many holes and the same conductivity or Seebeck coefficient.", "The values without an axis are for grains of all orientations side by side.", "While one sign of carrier conducts, the coefficient depends on how the relaxation time changes with energy, and not on its length. The second set of values has scattering in proportion to the density of states, which in doped crystals missed measurements by more, nearly always falling short, and sometimes had the wrong sign.", "The highest power factor is sought among the dopings of 10¹⁷ to 10²¹ per cm³ that give the coefficient the carriers' own sign, and leave the Fermi level within 0.5 eV of the gap.", "Doping only moves the Fermi level in the static crystal's bands, which is crude at 10²¹ per cm³. Phonon drag and polarons are left out, and whether the crystal can be so doped or so heated isn't calculated.", "The remaining notes are on the crystal's structure and ground state.", "The gap in r²SCAN is typically 20 to 30% too narrow, by our tests."], "caution": "The crystal's structure or ground state is in some doubt; see the notes after the results.", "values": {"net_doping_per_cm3": [1e+18, 1e+19, 1e+20, 1e+21], "seebeck_coefficient_microvolt_per_K": {"300 K": [577, 379, 190, 56], "600 K": [666, 468, 273, 105], "900 K": [719, 521, 325, 145]}, "seebeck_coefficient_with_scattering_by_density_of_states_microvolt_per_K": {"300 K": [527, 331, 149, 30], "600 K": [615, 417, 224, 62], "900 K": [663, 465, 269, 90]}, "seebeck_coefficient_by_axis_microvolt_per_K": {"a": {"300 K": [576, 379, 190, 56], "600 K": [665, 467, 272, 105], "900 K": [718, 520, 324, 144]}, "c": {"300 K": [578, 381, 192, 57], "600 K": [668, 470, 275, 107], "900 K": [721, 523, 327, 148]}}, "conductivity_over_relaxation_time_1e18_per_ohm_m_s": {"300 K": [0.015, 0.15, 1.5, 13], "600 K": [0.014, 0.14, 1.4, 13], "900 K": [0.013, 0.13, 1.3, 12]}, "conductivity_over_relaxation_time_by_axis_1e18_per_ohm_m_s": {"a": {"300 K": [0.016, 0.16, 1.6, 14], "600 K": [0.015, 0.15, 1.5, 14], "900 K": [0.014, 0.14, 1.4, 13]}, "c": {"300 K": [0.012, 0.12, 1.2, 11], "600 K": [0.012, 0.12, 1.2, 11], "900 K": [0.011, 0.11, 1.1, 10]}}, "fermi_level_below_the_valence_band_top_eV": {"300 K": [-0.11, -0.05, 0.02, 0.18], "600 K": [-0.27, -0.15, -0.03, 0.17], "900 K": [-0.46, -0.28, -0.1, 0.14]}, "conductivity_mass_in_electron_masses": {"300 K": [1.9, 1.9, 1.9, 2.1], "600 K": [2.0, 2.0, 2.0, 2.2], "900 K": [2.2, 2.2, 2.2, 2.4]}, "seebeck_mass_in_electron_masses": {"300 K": [1.9, 1.9, 1.9, 1.9], "600 K": [1.9, 1.9, 1.9, 1.9], "900 K": [1.9, 1.9, 1.9, 1.9]}, "highest_power_factor_over_relaxation_time_1e10_W_per_m_K2_s": {"300 K": 5.7, "600 K": 15, "900 K": 25}, "doping_at_that_power_factor_per_cm3": {"300 K": 2e+20, "600 K": 6e+20, "900 K": 1e+21}, "seebeck_coefficient_at_that_power_factor_microvolt_per_K": {"300 K": 138, "600 K": 141, "900 K": 148}, "gap_of_these_bands_eV": 2.92}, "structure": {"cell": {"a": 6.56, "c": 6.051}, "sites": [["Ga", "4a", 0, 0, 0], ["Ta", "4a", 0, 0, 0.49], ["O", "8b", 0, 0.1956, 0.7513], ["O", "8b", 0, 0.2006, 0.2571]], "relaxed_in": "r²SCAN", "starting_structure": "a calculated one from the Alexandria database"}, "ground_state": {"method": "r²SCAN", "program": "dft", "energy_above_hull_meV_per_atom": 40, "magnetic_order": "none"}, "notes_on_the_results": {"notes": ["The bands have a gap of 2.92 eV, against a gap of 2.94 eV without spin–orbit coupling.", "Within 0.3 eV of their top, the valence bands have maxima at Γ (one valley).", "The remaining notes are on the crystal's structure and ground state.", "The crystal lies 40 meV per atom above another structure of this formula, one built by analogy with a form of InTaO₄, in space group P2/c."]}, "run_times": {"this_property": ["r²SCAN+SOC single point with band energies, 2 runs (12 atoms, 4×4×4 k-mesh): 16 s (bands at 50 k-points) and 20 s (bands at 40 k-points) on 16 vCPUs (Intel Xeon).", "r²SCAN+SOC single point with band energies (12 atoms, 4×4×4 k-mesh, bands at 3 k-points): 22 s on 4 vCPUs (Intel Xeon).", "BoltzTraP2, band interpolation and Boltzmann transport (12 atoms, 18 bands, 69 irreducible k-points): 22 s on 4 vCPUs (Intel Xeon).", "BoltzTraP2, band interpolation and search for valleys (12 atoms, 18 bands, 69 irreducible k-points): 4 s on 4 vCPUs (Intel Xeon).", "Together these used 13 vCPU-minutes."]}}